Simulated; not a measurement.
{"material": "amorphous SiO₂/largely crystalline HfO₂ with an oxide layer of 75% Pa and 25% Nb", "family": "dipole layers between amorphous silica and largely crystalline hafnia", "design": {"dopant": "Nb", "codopant": "Pa", "share": 75}, "added_cations_1e14_per_cm2": {"Nb": 1.81, "Pa": 5.44}, "method": "Learned potentials made this structure. NEP89 quenched the two films, and PET-MAD relaxed them, and then, with every mass set to 25 u, melted the middle of the stack at 5000 K, held it at 3200 K for 4.5 ps, cooled it to 1400 K in 9 ps and then to 100 K, and relaxed it. r²SCAN at 500 eV (PAW, Γ point, dipole correction) then relaxed it for up to 12 steps, towards 0.12 eV/Å. Atoms tagged 0 stayed where the potentials put them, and those tagged 2 moved as one body. The undoped stacks' and crystalline oxides' values were calculated beforehand in the DFT code, with the same PAW files. A threshold shift is the vacuum step of a blank, which is the same stack with a layer of HfO₂, less this stack's.", "check_against_measurements": "This method missed its check: for six elements, differences between mean shifts were 0.32 V off, where 0.25 was allowed and predicting no change gives 0.44. That supports a large change's direction, and not its size. The other quantities are unchecked. No measured shift was compared for Nb. No measured shift was compared for Pa.", "limits": "There is no silicon channel, gate metal or fixed charge, and the layer was put at the interface by hand. The potentials have no explicit long-range electrostatics. PET-MAD's energies favour large dipoles more than r²SCAN's do, so it probably exaggerates differences between layers. The slab's free faces can set its gap. The melt's height is fixed by an assumed volume for each oxide, which the added thickness mostly repeats.", "note": "This is one small glass. Its step scatters from glass to glass by 0.6 to 1.2 V, depending on the layer, so only the mean of many is a prediction. A state's shares are as the DFT code divides it among the atoms, and another division would give other shares.", "zero_of_the_shifts": "The blank only adds HfO₂ to HfO₂, which should shift nothing, yet its vacuum step lies 0.26 ± 0.05 V from that of the stack with no layer, for an unknown cause. So the zero of these shifts is unsure by about that much, and those from the blank were mostly more negative than the measured ones. This layer's mean shift is negative from the blank and positive from the stack with no layer, so the calculation doesn't show which way it moves a threshold.", "threshold_shift_of_all_cells_V": {"mean": -0.155, "standard_error": 0.06, "cells": 128, "mean_from_the_stack_with_no_layer": 0.11}, "r2SCAN": {"vacuum_step_hafnia_less_silica_eV": -1.356, "slab_gap_eV": 2.878, "highest_filled_state_shares": {"O": 0.96, "Si": 0.0, "Hf": 0.04, "Pa": 0.0, "Nb": 0.0}, "lowest_empty_state_shares": {"O": 0.17, "Si": 0.0, "Hf": 0.02, "Pa": 0.72, "Nb": 0.09}, "threshold_shift_V": 0.09, "largest_force_left_eV_per_angstrom": 0.099, "dopants": {"Nb": {"effective_coordination_number": 4.98, "oxygen_bond_angstrom": 1.936, "share_of_its_oxygens_on_Si": 0.36, "share_of_its_oxygens_on_Hf": 0.36}, "Pa": {"effective_coordination_number": 5.62, "oxygen_bond_angstrom": 2.176, "share_of_its_oxygens_on_Si": 0.4, "share_of_its_oxygens_on_Hf": 0.47}}, "Si_O_Si_bridges": 40, "oxygens_on_one_Si": 16, "O_O_bonds": 0}, "structure_from_the_learned_potentials": {"cell_angstrom": [10.5, 10.5, 30.0], "elements": "O O Si O O O O O O Si Si O Si Si Si O O O Si O O O Si O O O Si Si O O Si O O O Si O Si O O Si O O O O O Si O Si O Si Si O O Si Si Si O O O O O Si O O O O Si Si O O O O Hf O O Hf Hf O O Hf O O O Hf O O O O O O O O O Hf O O O Hf Hf O O Hf O Hf O O Hf O Hf O Hf O O O Hf O Hf Hf O O O O O Hf Hf O Hf Hf Hf Hf O O O O O O Hf O O O O Hf O O O O O O O Pa Pa Pa O O O O O O O O Pa Pa O Pa O O O Nb O O Nb O", "tags": "0111101110000010111110111110000101101110001000100110001101101110110101012112212111112221121122221122211112222121211112222211211211111122112222221111111111111111111111111111", "positions_angstrom": [[4.499, 5.243, 8.209], [3.398, 1.322, 11.314], [3.129, 2.908, 11.054], [4.85, 6.128, 15.178], [1.827, 9.777, 12.032], [5.368, 9.921, 8.039], [5.894, 4.216, 16.724], [9.324, 0.109, 10.077], [6.283, 5.8, 10.019], [0.792, 3.009, 8.86], [7.914, 2.068, 6.585], [8.447, 5.785, 8.719], [2.76, 0.124, 5.845], [0.438, 2.083, 6.075], [7.807, 6.328, 10.078], [2.792, 8.955, 5.432], [8.51, 5.711, 11.415], [8.058, 7.96, 10.007], [9.592, 8.003, 14.741], [6.859, 0.839, 14.964], [10.013, 8.598, 11.557], [0.823, 3.657, 5.69], [3.184, 10.218, 11.232], [5.972, 0.939, 10.051], [4.386, 9.381, 11.893], [7.935, 1.917, 11.339], [10.336, 1.556, 13.285], [3.788, 9.513, 8.233], [1.086, 4.467, 8.141], [6.609, 2.054, 5.58], [2.963, 7.455, 6.262], [4.337, 3.822, 10.436], [4.731, 3.863, 5.955], [5.78, 0.982, 12.717], [4.723, 5.341, 9.88], [4.02, 1.155, 5.426], [8.068, 5.946, 12.975], [0.652, 7.66, 18.863], [4.293, 0.577, 15.046], [8.201, 5.135, 7.262], [9.337, 1.757, 5.832], [6.716, 5.608, 6.693], [0.021, 1.964, 11.741], [8.079, 3.522, 7.289], [2.84, 0.066, 7.464], [6.01, 0.874, 8.455], [1.937, 2.887, 9.956], [5.057, 2.26, 6.113], [9.622, 5.495, 6.491], [9.377, 1.679, 10.617], [6.761, 0.787, 11.462], [3.342, 8.028, 7.739], [1.396, 0.926, 5.385], [5.08, 5.308, 6.68], [0.447, 9.288, 12.694], [5.018, 4.528, 15.389], [7.493, 1.018, 7.776], [2.715, 3.528, 12.518], [1.202, 1.778, 14.13], [1.676, 6.366, 6.279], [4.02, 6.383, 10.936], [5.595, 0.179, 14.135], [9.808, 2.78, 9.52], [4.261, 6.503, 5.882], [3.209, 9.687, 9.724], [7.451, 9.815, 11.629], [0.707, 5.04, 6.629], [8.726, 9.224, 10.789], [0.707, 1.94, 7.657], [8.952, 1.355, 16.497], [5.08, 1.998, 7.726], [5.708, 9.055, 14.125], [9.181, 4.649, 23.076], [5.602, 10.098, 20.924], [0.532, 8.439, 14.087], [3.929, 2.062, 24.182], [7.429, 2.063, 24.184], [2.27, 10.076, 20.964], [5.678, 6.011, 24.557], [2.238, 8.846, 19.261], [2.27, 7.338, 20.687], [3.944, 7.607, 18.712], [9.266, 5.792, 18.215], [9.174, 7.75, 18.302], [0.425, 8.785, 22.8], [9.182, 3.206, 24.606], [3.929, 8.784, 22.797], [4.002, 4.714, 19.002], [9.195, 2.318, 20.638], [3.933, 6.063, 22.598], [3.163, 7.845, 14.137], [8.987, 7.405, 20.298], [7.423, 8.783, 22.799], [9.174, 9.897, 23.083], [7.427, 6.064, 22.598], [9.175, 0.763, 24.556], [2.214, 4.853, 20.933], [0.482, 6.26, 20.391], [5.677, 9.901, 23.086], [7.434, 3.534, 22.79], [2.178, 3.204, 24.6], [0.311, 1.04, 20.506], [5.702, 1.667, 17.182], [5.703, 3.312, 18.64], [7.155, 4.748, 19.112], [0.43, 6.065, 22.597], [5.682, 4.651, 23.075], [5.678, 0.766, 24.563], [0.426, 7.308, 24.186], [0.94, 10.458, 18.884], [3.928, 7.309, 24.186], [2.135, 6.147, 16.586], [9.173, 8.452, 24.611], [5.619, 4.973, 21.072], [9.047, 3.766, 19.056], [9.498, 9.623, 17.516], [7.382, 6.092, 20.548], [0.428, 2.061, 24.18], [2.177, 6.009, 24.553], [3.932, 3.533, 22.788], [2.177, 0.762, 24.553], [0.425, 0.814, 22.597], [0.955, 4.94, 14.27], [7.516, 1.087, 20.442], [7.424, 7.308, 24.187], [0.307, 2.376, 18.709], [2.297, 3.571, 19.305], [2.177, 9.896, 23.081], [5.648, 8.911, 19.142], [4.026, 6.174, 20.433], [9.85, 7.225, 16.148], [7.603, 2.386, 18.75], [2.158, 2.15, 20.704], [9.182, 10.305, 20.919], [3.935, 0.814, 22.599], [2.177, 8.452, 24.609], [3.942, 1.03, 20.51], [8.526, 9.151, 15.112], [7.425, 0.814, 22.6], [0.43, 3.534, 22.786], [5.674, 8.455, 24.615], [2.181, 4.648, 23.075], [9.178, 6.011, 24.555], [5.68, 3.208, 24.601], [7.18, 8.03, 17.98], [3.551, 3.828, 15.402], [8.295, 4.778, 14.056], [5.848, 3.731, 14.245], [9.153, 2.33, 14.003], [3.553, 7.636, 16.213], [4.735, 7.505, 12.805], [0.217, 5.2, 16.489], [9.25, 4.921, 20.866], [2.394, 1.202, 16.681], [2.368, 9.065, 17.027], [5.195, 9.418, 16.949], [1.06, 3.302, 16.25], [0.801, 4.843, 18.86], [3.948, 10.228, 18.919], [5.66, 2.162, 20.429], [0.41, 0.926, 16.994], [7.552, 10.108, 16.692], [3.761, 2.213, 18.638], [7.642, 3.094, 15.225], [6.522, 6.434, 12.852], [8.968, 3.869, 16.774], [7.075, 10.398, 18.844], [2.042, 3.512, 14.33], [8.944, 7.132, 13.58], [10.022, 10.498, 13.247], [4.176, 0.649, 17.015], [5.811, 7.389, 20.438]]}, "structure_after_r2SCAN": {"cell_angstrom": [10.5, 10.5, 30.0], "elements": "O O Si O O O O O O Si Si O Si Si Si O O O Si O O O Si O O O Si Si O O Si O O O Si O Si O O Si O O O O O Si O Si O Si Si O O Si Si Si O O O O O Si O O O O Si Si O O O O Hf O O Hf Hf O O Hf O O O Hf O O O O O O O O O Hf O O O Hf Hf O O Hf O Hf O O Hf O Hf O Hf O O O Hf O Hf Hf O O O O O Hf Hf O Hf Hf Hf Hf O O O O O O Hf O O O O Hf O O O O O O O Pa Pa Pa O O O O O O O O Pa Pa O Pa O O O Nb O O Nb O", "tags": "0111101110000010111110111110000101101110001000100110001101101110110101012112212111112221121122221122211112222121211112222211211211111122112222221111111111111111111111111111", "positions_angstrom": [[4.499, 5.243, 8.209], [3.491, 1.294, 11.249], [3.164, 2.867, 11.01], [5.098, 6.034, 15.126], [1.886, 9.8, 12.032], [5.368, 9.921, 8.039], [6.146, 4.134, 16.679], [9.362, 0.068, 9.996], [6.327, 5.72, 10.043], [0.792, 3.009, 8.86], [7.914, 2.068, 6.585], [8.447, 5.785, 8.719], [2.76, 0.124, 5.845], [0.438, 2.083, 6.075], [7.836, 6.282, 10.096], [2.792, 8.955, 5.432], [8.578, 5.648, 11.406], [8.062, 7.916, 10.046], [9.75, 7.917, 14.701], [7.15, 0.792, 14.869], [10.089, 8.594, 11.492], [0.823, 3.657, 5.69], [3.239, 10.201, 11.218], [6.011, 0.934, 10.05], [4.426, 9.334, 11.879], [8.022, 1.897, 11.302], [10.448, 1.491, 13.237], [3.788, 9.513, 8.233], [1.086, 4.467, 8.141], [6.609, 2.054, 5.58], [2.963, 7.455, 6.262], [4.358, 3.82, 10.437], [4.731, 3.863, 5.955], [5.87, 0.967, 12.696], [4.756, 5.326, 9.871], [4.02, 1.155, 5.426], [8.161, 5.908, 12.965], [1.003, 7.662, 18.845], [4.585, 0.555, 15.081], [8.201, 5.135, 7.262], [9.337, 1.757, 5.832], [6.716, 5.608, 6.693], [0.151, 1.803, 11.671], [8.079, 3.522, 7.289], [2.84, 0.066, 7.464], [6.01, 0.874, 8.455], [1.968, 2.861, 9.927], [5.057, 2.26, 6.113], [9.622, 5.495, 6.491], [9.45, 1.617, 10.577], [6.841, 0.784, 11.432], [3.342, 8.028, 7.739], [1.396, 0.926, 5.385], [5.08, 5.308, 6.68], [0.509, 9.262, 12.644], [5.269, 4.432, 15.331], [7.493, 1.018, 7.776], [2.746, 3.418, 12.502], [1.272, 1.701, 14.163], [1.676, 6.366, 6.279], [4.103, 6.408, 10.929], [5.837, 0.15, 14.106], [9.827, 2.788, 9.538], [4.261, 6.503, 5.882], [3.216, 9.649, 9.723], [7.543, 9.821, 11.614], [0.707, 5.04, 6.629], [8.78, 9.199, 10.746], [0.707, 1.94, 7.657], [9.251, 1.344, 16.365], [5.08, 1.998, 7.726], [5.89, 9.025, 14.029], [9.573, 4.595, 23.035], [5.978, 10.046, 20.897], [0.657, 8.359, 13.988], [4.322, 2.008, 24.141], [7.822, 2.009, 24.143], [2.643, 10.036, 20.922], [6.07, 5.957, 24.516], [2.6, 8.818, 19.23], [2.646, 7.287, 20.637], [4.325, 7.564, 18.678], [9.683, 5.795, 18.217], [9.536, 7.768, 18.25], [0.818, 8.731, 22.759], [9.574, 3.152, 24.565], [4.321, 8.73, 22.756], [4.381, 4.657, 18.972], [9.572, 2.286, 20.606], [4.325, 6.009, 22.557], [3.402, 7.816, 14.249], [9.334, 7.38, 20.239], [7.816, 8.729, 22.758], [9.566, 9.843, 23.042], [7.819, 6.01, 22.557], [9.567, 0.709, 24.515], [2.592, 4.801, 20.879], [0.846, 6.225, 20.342], [6.069, 9.847, 23.045], [7.826, 3.48, 22.749], [2.57, 3.15, 24.558], [0.692, 1.001, 20.476], [6.116, 1.57, 17.144], [6.088, 3.277, 18.632], [7.536, 4.724, 19.046], [0.822, 6.011, 22.556], [6.074, 4.597, 23.034], [6.07, 0.712, 24.522], [0.818, 7.254, 24.145], [1.308, 10.441, 18.832], [4.32, 7.255, 24.145], [2.49, 6.178, 16.646], [9.565, 8.398, 24.57], [6.007, 4.906, 21.016], [9.398, 3.727, 19.023], [9.85, 9.658, 17.416], [7.763, 6.055, 20.516], [0.82, 2.007, 24.139], [2.569, 5.955, 24.512], [4.324, 3.479, 22.747], [2.57, 0.708, 24.512], [0.817, 0.76, 22.556], [1.206, 4.914, 14.338], [7.91, 1.051, 20.428], [7.816, 7.254, 24.146], [0.646, 2.326, 18.663], [2.68, 3.531, 19.26], [2.569, 9.842, 23.04], [6.038, 8.872, 19.133], [4.404, 6.12, 20.4], [10.118, 7.165, 16.095], [7.972, 2.344, 18.71], [2.549, 2.108, 20.647], [9.58, 10.266, 20.87], [4.327, 0.76, 22.558], [2.569, 8.398, 24.568], [4.326, 0.986, 20.494], [8.682, 9.032, 15.151], [7.817, 0.76, 22.559], [0.822, 3.48, 22.745], [6.067, 8.401, 24.574], [2.573, 4.594, 23.034], [9.57, 5.957, 24.514], [6.072, 3.154, 24.56], [7.561, 8.031, 17.955], [3.808, 3.726, 15.302], [8.426, 4.782, 14.085], [6.136, 3.612, 14.239], [9.278, 2.378, 13.84], [3.963, 7.604, 16.266], [4.844, 7.494, 12.774], [0.587, 5.21, 16.538], [9.632, 4.885, 20.814], [2.726, 1.187, 16.686], [2.785, 9.058, 17.029], [5.605, 9.409, 16.939], [1.388, 3.26, 16.256], [1.193, 4.802, 18.8], [4.331, 10.185, 18.905], [6.035, 2.111, 20.388], [0.746, 0.941, 16.964], [7.848, 10.157, 16.68], [4.155, 2.164, 18.57], [7.933, 3.07, 15.243], [6.616, 6.408, 12.834], [9.317, 3.886, 16.74], [7.472, 10.348, 18.858], [2.214, 3.421, 14.345], [9.037, 7.115, 13.532], [10.075, 10.439, 13.27], [4.511, 0.633, 17.033], [6.186, 7.332, 20.397]]}, "run_times": ["melt and quench of 2 cells with the learned potential PET-MAD, 64 runs (172 atoms): 2,257 to 5,533 s each on 4 vCPUs (AMD EPYC, Intel Xeon).", "r²SCAN relaxation, 128 runs (172 atoms): 308 to 2,374 s each on 16 vCPUs (AMD EPYC, Intel Xeon).", "HSE06 single point, 4 runs (172 atoms): 555 to 691 s each on 16 vCPUs (AMD EPYC)."]}